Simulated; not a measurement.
{"formula": "Sc2RuIn", "space_group": "P4/mmm", "property": "plasma frequency and Fermi velocity", "method": {"name": "r²SCAN", "program": "The DFT code and BoltzTraP2 26.3.1", "known_error": "In our tests on 28 metals, its plasma frequencies missed the measured ones by 13% in the median and were mostly too high, most of all in the magnets Fe and FeSn, at 1.7 and 2.6 times the measured."}, "notes": ["BoltzTraP2 interpolated the bands from 252 irreducible k-points. The sums over the Fermi surface are at 300 K, without spin–orbit coupling. The plasma frequency is Drude's, unscreened. All electrons are taken to have one mean free path λ, which isn't calculated. Correlations that make electrons heavier are left out."], "structure": {"cell": {"a": 3.297, "c": 7.113}, "sites": [["Sc", "2g", 0, 0, 0.2117], ["Ru", "1c", 0.5, 0.5, 0], ["In", "1d", 0.5, 0.5, 0.5]], "relaxed_in": "r²SCAN", "starting_structure": "a measured one from the Crystallography Open Database"}, "values": {"plasma_frequency_eV": 4.33, "rms_fermi_velocity_1e5_m_per_s": 6.7, "resistivity_times_mean_free_path_1e-16_ohm_m2": 18.2, "lowest_plasma_frequency_eV": 3.71, "highest_plasma_frequency_eV": 5.35, "resistivity_times_mean_free_path_along_best_axis_1e-16_ohm_m2": 12.4, "resistivity_times_mean_free_path_along_worst_axis_1e-16_ohm_m2": 23.6}, "ground_state": {"method": "r²SCAN", "program": "dft", "energy_above_hull_meV_per_atom": 0, "magnetic_order": "none"}, "notes_on_the_results": {"notes": ["The plasma frequency is 3.71 eV in the ab plane and 5.35 along c, with a root mean square of 4.33.", "The resistivity times λ is 23.6 × 10⁻¹⁶ Ω m² in the ab plane and 12.4 along c, with a harmonic mean of 18.2."]}, "run_times": {"this_property": ["r²SCAN single point with band energies, 3 runs (4 atoms, 576 k-points): from 11 s (bands at 105 k-points) to 14 s (bands at 320 k-points) on 4 vCPUs (Intel Xeon), summing to 36 s.", "BoltzTraP2, band interpolation and Boltzmann transport, 2 runs (4 atoms, 3 bands): 6 s (105 irreducible k-points) and 11 s (252 irreducible k-points) on 4 vCPUs (Intel Xeon).", "Together these used 3.5 vCPU-minutes."]}}